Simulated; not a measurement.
{"formula": "Rb2YbMgSb2", "space_group": "P-4m2", "property": "effective masses", "method": {"name": "r²SCAN+rVV10 without spin–orbit coupling or phonons, as the bare bands' conductivity masses, averaged over each edge's carriers at 300 K", "program": "The DFT code and BoltzTraP2 26.3.1"}, "notes": ["A carrier's mass is the harmonic mean over directions.", "The distance to the next band is the least at one k-point, among the states within 0.1 eV of the edge.", "Spin–orbit coupling on its heavy atoms can change the masses markedly.", "Values are capped at 50 mₑ. A heavier mass is only rough, and the interpolation's noise can make it far too light.", "Coordinates of k are in the reciprocal axes of the conventional cell.", "The remaining notes are on the crystal's structure and ground state.", "r²SCAN binds trivalent Yb too weakly, by about 0.6 eV for each Yb atom beyond its usual error, and divalent YbCl₂ by 0.4, in our tests against measurement.", "r²SCAN puts ytterbium's filled 4f states too high, so the real gap may be much wider than r²SCAN's.", "The ground state's two gaps alone don't show whether spin–orbit coupling has inverted the bands.", "With spin–orbit coupling a gap in r²SCAN+rVV10 is usually too narrow, unless the bands are inverted, so it needn't be nearer the real one than the gap without."], "caution": "Some of these results are doubtful; see the notes after them.", "values": {"electron_mass_mₑ": 0.35, "electron_masses_by_direction_mₑ": {"in the ab plane": 0.32, "along c": 0.46}, "electron_density_of_states_mass_mₑ": 0.36, "effective_density_of_conduction_states_at_300_K_per_cm3": 5.4e+18, "conduction_bottom_at": "Γ", "distance_to_the_next_conduction_band_eV": 0.31, "hole_mass_mₑ": "over 50", "hole_masses_by_direction_mₑ": {"in the ab plane": "over 50", "along c": "over 50"}, "hole_density_of_states_mass_mₑ": "over 50", "valence_top_at": "near k = (0.19, 0.19, 0.03)", "distance_to_the_next_valence_band_eV": 0.0}, "structure": {"cell": {"a": 5.053, "c": 8.525}, "sites": [["Rb", "2g", 0, 0.5, 0.3593], ["Yb", "1a", 0, 0, 0], ["Mg", "1b", 0.5, 0.5, 0], ["Sb", "2g", 0, 0.5, 0.8039]], "relaxed_in": "r²SCAN+rVV10", "starting_structure": "a calculated one from the Open Quantum Materials Database"}, "ground_state": {"method": "r²SCAN+rVV10", "program": "dft", "energy_above_hull_meV_per_atom": 0, "magnetic_order": "none"}, "notes_on_the_results": {"notes": ["Holes, whose edge lies at a point near k = (0.19, 0.19, 0.03): 96 mₑ in the ab plane and 1300 along c, with a harmonic mean of 140. Their density-of-states mass, with all bands and valleys, is 61 mₑ. At the edge's own wavevector, the next band lies 0.04 eV lower. Among the states within 0.1 eV of the edge, that vertical distance falls to zero.", "The gap of these bands, 0.30 eV, is well under HSE06's, 1.56, so their edges may be other states than the real ones, or have other shapes.", "r²SCAN+rVV10 puts ytterbium's filled 4f states too high, so the holes here may be theirs where a real crystal's aren't."], "on_the_method": {"known_error": "We have no test on bands as narrow as its holes', whose masses depend strongly on the functional, and whose real carriers often hop as small polarons."}}, "run_times": {"this_property": ["r²SCAN+rVV10 single point with band energies, 3 runs (6 atoms, 100 k-points): from 11 s (bands at 1 k-point) to 17 s (bands at 45 k-points) on 4 vCPUs (Intel Xeon), summing to 44 s.", "r²SCAN+rVV10 single point with band energies, 4 runs (6 atoms, 100 k-points): from 8 s (bands at 114 k-points) to 22 s (bands at 320 k-points) on 16 vCPUs (Intel Xeon), summing to 53 s.", "BoltzTraP2, band interpolation and Boltzmann transport (6 atoms, 9 bands, 277 irreducible k-points): 10 s on 4 vCPUs (AMD EPYC).", "Together these used 18 vCPU-minutes."]}}